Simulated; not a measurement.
{"formula": "Cd8Te7Se", "space_group": "F-43m", "property": "surface energy and band edges", "of": {"face": "(3 3 1)", "terminations": ["4 Cd, with 4 Te at 0.35 Å beneath it as cut", "Te3Se, with 3 Cd at 0.37 Å beneath it as cut"]}, "method": {"name": "r²SCAN+rVV10 on a slab", "program": "dft"}, "notes": ["The cut breaks 6.0 Cd–Te (2.81 to 2.83 Å) and 0.5 Cd–Se (2.69 Å) bonds per nm², for the two new faces together.", "The slab's two sides differ, so its energy and stress are their means, and any pair of numbers is in the order of the terminations.", "The slab is bare and stoichiometric. A learned potential (PET-OMat) chose its cut.", "The values leave out spin–orbit coupling.", "The remaining notes are on the crystal's structure and ground state.", "Without spin–orbit coupling, a narrow gap in r²SCAN+rVV10 of a compound of Sb, Te, Hg or Tl can be too wide as well as too narrow.", "With spin–orbit coupling a gap in r²SCAN+rVV10 is usually too narrow, so it needn't be nearer the real one than the gap without."], "caution": "Some of these results are doubtful; see the notes after them.", "structure": {"cell": {"a": 12.931}, "sites": [["Cd", "16e", 0.1254, 0.1254, 0.1254], ["Cd", "16e", 0.6201, 0.6201, 0.6201], ["Te", "4a", 0, 0, 0], ["Te", "24g", 0.5011, 0.25, 0.25], ["Se", "4b", 0.5, 0.5, 0.5]], "relaxed_in": "r²SCAN+rVV10", "starting_structure": "an ordered model of a disordered alloy, made by putting other elements into a structure from the Materials Project or the Crystallography Open Database and relaxing it with the learned potential PET-OMat", "slab": {"atoms": 96, "thickness_A": 17.8, "surface_cell": {"a": 9.14, "b": 20.45, "gamma": 77.1}}}, "values": {"mean_surface_energy_J_per_m2": null, "ionisation_energy_eV": null, "electron_affinity_eV": null}, "ground_state": {"method": "r²SCAN+rVV10", "program": "dft", "energy_above_hull_meV_per_atom": 7, "magnetic_order": "none"}, "notes_on_the_results": {"notes": ["As cut, the slab seems to have an electric field inside, from a polar cut or from charge that passes between its sides, and it wasn't relaxed. Another termination of this face needn't have one. Such a field tilts a slab's levels, and makes its energy depend on its thickness. So its figures are unreliable, and none is given as a value.", "The remaining notes are on the crystal's structure and ground state.", "The ground state's band edges weren't searched for again with spin–orbit coupling, so its gap with that may be too wide."], "on_the_method": {"known_error": "None applies, since it gives no value."}}, "run_times": {"this_property": ["The learned potential PET-OMat, first guess at the structure, which DFT may not use (16 atoms): 8 s on 4 vCPUs (Intel Xeon).", "The learned potential PET-OMat, screening and relaxations of candidate slabs, 4 runs (at most 128 atoms): from 54 s (1 face) to 2.8 min (7 faces) on 16 vCPUs, summing to 7.4 min.", "r²SCAN+rVV10 single point, 26 runs: from 23 s (32 atoms, 4 k-points, cell with vacuum) to 11 min (96 atoms, 20 k-points, cell with vacuum) on 16 vCPUs (AMD EPYC), summing to 98 min.", "r²SCAN+rVV10 single point, 5 runs: from 71 s (16 atoms, 72 k-points) to 5.3 min (48 atoms, 12 k-points, cell with vacuum) on 4 vCPUs, summing to 12 min.", "r²SCAN+rVV10 single point, 2 runs (cell with vacuum): 6 s (64 atoms, 6 k-points) and 6 s (48 atoms, 12 k-points) on one H100 GPU.", "r²SCAN+rVV10 relaxation in a fixed cell, 2 runs (cell with vacuum): 6 s (48 atoms, 6 k-points, 4 steps) and 8 s (64 atoms, 4 k-points, 6 steps) on one H100 GPU.", "r²SCAN+rVV10 relaxation in a fixed cell, 8 runs (cell with vacuum): from 57 s (32 atoms, 9 k-points, 6 steps) to 5.4 min (96 atoms, 4 k-points, 8 steps) on 16 vCPUs, summing to 27 min.", "r²SCAN+rVV10 single point with band energies, 5 runs (cell with vacuum): from 2.3 min (48 atoms, 16 k-points, bands at 12 k-points) to 11 min (80 atoms, 12 k-points, bands at 12 k-points) on 16 vCPUs (AMD EPYC), summing to 37 min.", "r²SCAN+rVV10 single point with band energies, 2 runs (16 atoms, bands at 1 k-point): 12 s (3×3×3 k-mesh) and 19 s (4×4×4 k-mesh) on 4 vCPUs (AMD EPYC).", "HSE06 single point (16 atoms, 3×3×3 k-mesh): 41 s on 16 vCPUs (AMD EPYC).", "HSE06 single point, 3 runs (4 k-points, cell with vacuum): from 23 min (48 atoms) to 4.7 h (64 atoms) on 32 vCPUs, summing to 6.0 h.", "HSE06 single point (32 atoms, 4 k-points, cell with vacuum): 37 min on 16 vCPUs (AMD EPYC).", "HSE06 single point, out of memory (64 atoms, 4 k-points, cell with vacuum): 21 s on 16 vCPUs (AMD EPYC).", "Together these used 250 vCPU-hours and 27 s of an H100.", "These runs were for 8 cuts of its faces together."]}}